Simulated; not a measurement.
{"defect": "interstitial O", "place": "0.2 Å into the amorphous Al₂O₃ from interface 2, the N face, (000-1), of Al₀.₂₅Ga₀.₇₅N under Al₂O₃", "stack": "Al₂O₃ on Al₀.₂₅Ga₀.₇₅N(0001)", "series": ["interstitial O in a stack of Al₂O₃ on Al₀.₂₅Ga₀.₇₅N(0001), by its depth at interface 2, the N face, (000-1), of Al₀.₂₅Ga₀.₇₅N under Al₂O₃"], "model": "The clean cell has 285 atoms and is 11.5 × 11.5 Å in the plane. It repeats 13 Å of Al₀.₂₅Ga₀.₇₅N and 11 Å of amorphous Al₂O₃, with no vacuum. The cell is a periodic stack of 13 Å of Al₀.₂₅Ga₀.₇₅N(0001), at GaN's r²SCAN lattice in the plane, and 11 Å of amorphous Al₂O₃, of about 3.2 g/cm³. The alloy's Al atoms lie at random, while its band edges are those of an ordered crystal. The channel's two faces have 12 N–Al, 10 Ga–O, 4 Al–O, 3 N–H and 1 Ga–H bonds. The film has just enough oxygen to close every shell. The learned potentials NEP89 and PET-MAD melted the film and cooled it over about 110 ps, with restraints that kept the faces' chosen bonds, the layers and a small dipole, and hindered its crystallising. It was chosen from several such quenches for a clean gap and a weak field in the channel, in r²SCAN, as Al₂O₃ on GaN(0001), whose elements were then changed. r²SCAN made and undid 24 defects in it, to let it settle, and relaxed its atoms and its period. A real interface has many local structures, and this is only one model. The disorder of so small a cell leaves a built-in field of about 0.6 V/nm in the film, in HSE06, which shifts its levels with depth. The Al₂O₃ has partly ordered, following the crystal, with its O in five planes, so it is no true glass, though its band edges are taken as the glass's.", "method": "Plane-wave PAW DFT in our DFT code, with waves that fade out about a cutoff of 510 eV and end at 561, the one k-point (¼, ¼, ¼) and 0.01 eV of Gaussian smearing. The meta-GGA r²SCAN and the screened hybrid HSE06 each relaxed all the atoms, at a fixed lattice. The learned potential PET-MAD, which knows no charge, relaxed 146 starts near this site and proposed 32 forms. Rough neutral single points, and then the relaxed states' orbitals, suggested which charges could be stable with the Fermi level between about -0.2 and 4.0 eV on HSE06's scale below. No charge past ±4 was tried, nor past ±2 in a cell that differs from the clean one only by an O atom or an added H. r²SCAN relaxed the likeliest forms, and some that were built by rule, with the charge +2, +1, 0, −1 or −2. In each charge that it held, it also relaxed any new form among the lowest two that another learned potential found from those forms and 32 or more distortions. That search had two rounds, whose starts and forms are counted together, repeats included. The second had more and other distortions, and handed up to twice as many forms to r²SCAN. HSE06 relaxed the lowest of them and further starts, with the charge +2, +1, 0, −1 or −2. Each charge's lowest state was then solved again, in every functional, with a free spin and a search for lower electronic states. A charge counts only if it stays at the defect. Its periodic images are removed by this study's own solution of Komsa and Pasquarello's model, with a Gaussian charge and a fitted dipole between layers of calculated permittivity, lined up at the far atoms. As a check, HSE06 relaxed each state again in a cell of twice the area, without that search. A layer's band edges are calculated apart, in the same functional on a k-mesh, and lined up by the potential at its inner atoms. They are the bulk material's, and lack a thin layer's confinement, though a monolayer's are those of the lone sheet. A crystal's have r²SCAN's shift from spin–orbit coupling, which nothing else has, and a glass's lie in the tails of its bands. No energy has vibrations or temperature.", "known_errors": "Against 10 measured levels of dangling bonds at Si and SiC under SiO₂, HSE06 was 0.58 eV off on average (28% of the gap). That failed our check, as it did no better between like cases than predicting no change. On Si its +1/0 levels were on average 0.31 eV too low (28%), and its 0/−1 levels 0.13 eV too high (12%). On SiC those of a C adatom over a second-layer C, which may not be the measured centre, were 2.01 eV too high (62%). On the hollow site, which was tried afterwards, its +1/0 level was 0.43 eV too low (13%), and its 0/−1 level 0.92 eV too high (28%). Against 46 measured levels of main-group defects in bulk crystals, placed in the middle of such stacks' channels, HSE06 gave a value for 43, and was 0.13 eV off on average (7% of the gap). That missed our marks, but beat predicting no change between like cases. Against 24 measured levels of transition metals placed likewise, HSE06 was 0.18 eV off on average (13% of the gap). That passed our check. Against 9 measured levels in insulators, which are less surely assigned, HSE06 gave a value for 7, and was 0.54 eV off on average (8% of the insulator's calculated gap), mostly too low. That missed our marks, but beat predicting no change between like cases. Against 36 measured valence offsets at insulators, HSE06 was 0.73 eV off on average (36% of their size), mostly too low. That missed our marks, but beat predicting no change between like cases. HSE06's isotropic hyperfine couplings were a median of 22% from 9 measured ones. That missed our marks, but beat predicting no change between like cases. This stack's HSE06 barrier for holes from Al₀.₂₅Ga₀.₇₅N into amorphous Al₂O₃, at its (0001) face, is 0.77 eV (77%) under the median of 2 laboratories' measurements. This stack's HSE06 barrier for electrons from Al₀.₂₅Ga₀.₇₅N into amorphous Al₂O₃, at its (0001) face, is 0.64 eV (30%) under one laboratory's measurement. A 4×4 k-mesh moved r²SCAN's formation energies of seven defects by up to 0.03 eV (about 1%) in a stack on Si that is 12 Å wide, and a Si vacancy's by 0.18 eV (about 5%) in one of 11 Å. The search for forms had one round unless the method says two, and it can miss a lower one, above all in a glass. After one round, a harder search put some charge over 0.1 eV lower in r²SCAN in 18 of 70 random defects, by 0.55 eV on average (19% of those formation energies) and up to 1.3. After two, a third round did so in 8 of 50 others, by 0.47 eV on average (23% of those formation energies) and up to 1.0. A state with fewer than two unpaired electrons had our DFT code's light search for lower electronic states, and its standard one lowered none of 180 such states. In 139 defects, VASP's r²SCAN levels on the same structures differed by 0.02 eV on average (0.8% of the first layer's HSE06 gap).", "notes": ["In HSE06 these atoms have left their sites in the clean stack, by up to 2.7 Å: in charge +2, N35. The energies and levels of such a charge include that rearrangement.", "In charge +2 and −2 the atoms ended in different forms in HSE06 and r²SCAN, so part of their difference is one of structure.", "In HSE06's charge +2 the added atom has pushed one of the stack's own over 2 Å away. The place given is the added atom's, and the trap may lie several Å from it.", "The defect may have further levels in its own layer's wider gap, since a charge whose orbital lies in the bands of Al₀.₂₅Ga₀.₇₅N can't be kept on it here.", "A level within about 1 eV of an edge of amorphous Al₂O₃ may be that of a carrier which the glass traps by itself, beside the defect.", "In charge +2 it lies 3.5 Å into the Al₀.₂₅Ga₀.₇₅N from interface 2, the N face, (000-1), of Al₀.₂₅Ga₀.₇₅N under Al₂O₃.", "In charge −1 it lies 1.9 Å into the Al₀.₂₅Ga₀.₇₅N from interface 2, the N face, (000-1), of Al₀.₂₅Ga₀.₇₅N under Al₂O₃.", "In charge −2 it lies 2.4 Å into the Al₀.₂₅Ga₀.₇₅N from interface 2, the N face, (000-1), of Al₀.₂₅Ga₀.₇₅N under Al₂O₃.", "At a level outside the gap of Al₀.₂₅Ga₀.₇₅N, one of the two charges would in time give its carrier to those bands. It stays at the defect here, since this thin cell's gap is wider or its own atoms hold it."], "conventions": "Edges, levels and orbitals count from each functional's own valence edge of Al₀.₂₅Ga₀.₇₅N, where that layer comes nearest to the defect. A formation energy has the Fermi level there, and exchanges atoms with O₂ molecules. Atoms keep their numbers in the clean stack. The near atoms' places count from the defect's centre, with z across the layers. Each is at its periodic image nearest that, so a bond may cross the cell's edge. An IAO charge is an atom's charge in our DFT code's intrinsic atomic orbitals. A distortion includes any shift of whole layers against each other, which so small a cell can exaggerate.", "band_edges_eV": {"HSE06": {"Al₀.₂₅Ga₀.₇₅N": {"valence": 0.0, "conduction": 3.71}, "amorphous Al₂O₃": {"valence": -1.01, "conduction": 4.43}}, "HISS": {"Al₀.₂₅Ga₀.₇₅N": {"valence": 0.0, "conduction": 4.6}, "amorphous Al₂O₃": {"valence": -1.25, "conduction": 5.26}}, "TASK": {"Al₀.₂₅Ga₀.₇₅N": {"valence": 0.0, "conduction": 3.67}, "amorphous Al₂O₃": {"valence": -0.82, "conduction": 5.3}}, "r²SCAN": {"Al₀.₂₅Ga₀.₇₅N": {"valence": 0.0, "conduction": 2.89}, "amorphous Al₂O₃": {"valence": -0.75, "conduction": 3.63}}, "G₀W₀ from HSE06, in the bulk crystal, on HSE06's scale, with no like correction to the defect's levels": {"known_error": "G₀W₀'s edges aren't shown to be better than the hybrids'. It has no vertex terms or vibrations, its gap of Si is 1.41 eV, or 26% over the 1.12 measured at room temperature, and a start from r²SCAN made seven crystals' gaps 6 to 15% narrower.", "Al₀.₂₅Ga₀.₇₅N": {"valence": -0.83, "conduction": 3.65}}}, "lowest held charges as the Fermi level rises through the gap of Al₀.₂₅Ga₀.₇₅N": {"HSE06": ["+2", "0", "−2"], "HISS": ["+2", "0", "−2"], "TASK": ["+2", "0", "−2"], "r²SCAN": ["+2", "0", "−2"]}, "charge_transition_levels": [{"charges": "+2/+1", "eV": {"HSE06": 2.14, "HISS": 2.57, "TASK": 1.79, "r²SCAN": 1.63}, "against Al₀.₂₅Ga₀.₇₅N": {"in the gap": ["HSE06", "HISS", "TASK", "r²SCAN"]}, "in_HSE06": {"both_charges_can_be_the_lowest": false, "mass_weighted_distortion_angstrom_root_u": 19.3, "note": "The two charges differ in their bonds, so the distortion and any relaxation energy include that rebonding, which may have a barrier.", "from the edges of Al₀.₂₅Ga₀.₇₅N, eV": {"over_valence": 2.14, "under_conduction": 1.57}, "from the edges of amorphous Al₂O₃, eV": {"over_valence": 3.15, "under_conduction": 2.29}, "at the fixed atoms of charge +2": {"vertical_level_eV": 3.41, "relaxation_energy_eV": 1.27}, "eV in a cell of twice the area": 2.03}}, {"charges": "+2/0", "eV": {"HSE06": 1.24, "HISS": 1.62, "TASK": 0.9, "r²SCAN": 0.71}, "against Al₀.₂₅Ga₀.₇₅N": {"in the gap": ["HSE06", "HISS", "TASK", "r²SCAN"]}, "in_HSE06": {"both_charges_can_be_the_lowest": true, "mass_weighted_distortion_angstrom_root_u": 20.9, "note": "The two charges differ in their bonds, so the distortion and any relaxation energy include that rebonding, which may have a barrier.", "from the edges of Al₀.₂₅Ga₀.₇₅N, eV": {"over_valence": 1.24, "under_conduction": 2.48}, "from the edges of amorphous Al₂O₃, eV": {"over_valence": 2.25, "under_conduction": 3.19}, "eV in a cell of twice the area": 1.18}}, {"charges": "+1/0", "eV": {"HSE06": 0.33, "HISS": 0.67, "TASK": 0.02, "r²SCAN": -0.2}, "against Al₀.₂₅Ga₀.₇₅N": {"in the gap": ["HSE06", "HISS", "TASK"], "under the valence edge": ["r²SCAN"]}, "in_HSE06": {"both_charges_can_be_the_lowest": false, "mass_weighted_distortion_angstrom_root_u": 8.0, "note": "The two charges differ in their bonds, so the distortion and any relaxation energy include that rebonding, which may have a barrier.", "from the edges of Al₀.₂₅Ga₀.₇₅N, eV": {"over_valence": 0.33, "under_conduction": 3.38}, "from the edges of amorphous Al₂O₃, eV": {"over_valence": 1.34, "under_conduction": 4.1}, "at the fixed atoms of charge +1": {"vertical_level_eV": 2.73, "relaxation_energy_eV": 2.4}, "eV in a cell of twice the area": 0.34}}, {"charges": "0/−1", "eV": {"HSE06": 4.25, "HISS": 4.8, "TASK": 3.29, "r²SCAN": 3.43}, "against Al₀.₂₅Ga₀.₇₅N": {"over the conduction edge": ["HSE06", "HISS", "r²SCAN"], "in the gap": ["TASK"]}, "in_HSE06": {"both_charges_can_be_the_lowest": false, "mass_weighted_distortion_angstrom_root_u": 17.6, "note": "The two charges differ in their bonds, so the distortion and any relaxation energy include that rebonding, which may have a barrier.", "from the edges of Al₀.₂₅Ga₀.₇₅N, eV": {"over_valence": 4.25, "under_conduction": -0.54}, "from the edges of amorphous Al₂O₃, eV": {"over_valence": 5.26, "under_conduction": 0.18}, "at the fixed atoms of charge −1": {"vertical_level_eV": 0.43, "relaxation_energy_eV": 3.82}, "eV in a cell of twice the area": 4.27}}, {"charges": "0/−2", "eV": {"HSE06": 3.41, "HISS": 3.93, "TASK": 2.82, "r²SCAN": 2.74}, "against Al₀.₂₅Ga₀.₇₅N": {"in the gap": ["HSE06", "HISS", "TASK", "r²SCAN"]}, "in_HSE06": {"both_charges_can_be_the_lowest": true, "mass_weighted_distortion_angstrom_root_u": 15.9, "note": "The two charges differ in their bonds, so the distortion and any relaxation energy include that rebonding, which may have a barrier.", "from the edges of Al₀.₂₅Ga₀.₇₅N, eV": {"over_valence": 3.41, "under_conduction": 0.31}, "from the edges of amorphous Al₂O₃, eV": {"over_valence": 4.42, "under_conduction": 1.02}, "eV in a cell of twice the area": 3.47}}, {"charges": "−1/−2", "eV": {"HSE06": 2.56, "HISS": 3.05, "TASK": 2.34, "r²SCAN": 2.05}, "against Al₀.₂₅Ga₀.₇₅N": {"in the gap": ["HSE06", "HISS", "TASK", "r²SCAN"]}, "in_HSE06": {"both_charges_can_be_the_lowest": false, "mass_weighted_distortion_angstrom_root_u": 8.9, "note": "The two charges differ in their bonds, so the distortion and any relaxation energy include that rebonding, which may have a barrier.", "from the edges of Al₀.₂₅Ga₀.₇₅N, eV": {"over_valence": 2.56, "under_conduction": 1.15}, "from the edges of amorphous Al₂O₃, eV": {"over_valence": 3.57, "under_conduction": 1.87}, "at the fixed atoms of charge −1": {"vertical_level_eV": 4.65, "relaxation_energy_eV": 2.09}, "at the fixed atoms of charge −2": {"vertical_level_eV": 1.35, "relaxation_energy_eV": 1.21}, "eV in a cell of twice the area": 2.67}}], "U = E(q+1) + E(q−1) − 2E(q), in eV, by q": {"+1": {"HISS": -1.9}, "0": {"HSE06": 3.92, "HISS": 4.14, "TASK": 3.28, "r²SCAN": 3.63}, "−1": {"HSE06": -1.69, "HISS": -1.75, "TASK": -0.95, "r²SCAN": -1.38}}, "charge_states": [{"charge": "+2", "formation_energy_eV": {"HSE06": -2.59, "HISS": -3.65, "r²SCAN": -1.6}, "in_HSE06": {"net_spin_moment_mu_B": 0, "atoms": [{"atom": "O286", "bonds_angstrom": {"Al47": 1.92, "Al20": 1.922, "Al51": 1.928, "Ga52": 2.281}, "bond_angles_degrees": [106.3, 106.9, 108.4, 109.7, 109.8, 115.5], "iao_charge": -0.8}, {"atom": "N7", "bonds_angstrom": {"N35": 1.234, "Ga25": 1.898, "Al20": 1.899}, "bond_angles_degrees": [72.1, 130.1, 149.1], "iao_charge": -0.3, "iao_charge_in_the_clean_stack": -0.92}, {"atom": "Ga21", "bonds_angstrom": {"N8": 1.874, "N35": 1.882, "N3": 1.915, "N36": 1.938}, "bond_angles_degrees": [91.0, 91.4, 113.8, 117.1, 117.4, 121.7], "iao_charge": 0.84, "iao_charge_in_the_clean_stack": 0.83}, {"atom": "Al202", "bonds_angstrom": {"O219": 1.714, "O265": 1.754, "O243": 1.854, "O198": 1.868}, "bond_angles_degrees": [97.2, 97.9, 99.9, 120.0, 120.2, 120.6], "iao_charge": 1.32, "iao_charge_in_the_clean_stack": 1.25}, {"atom": "N35", "bonds_angstrom": {"N7": 1.234, "Ga21": 1.882, "Al20": 1.92}, "bond_angles_degrees": [70.2, 134.3, 151.3], "iao_charge": -0.31, "iao_charge_in_the_clean_stack": -1.01}, {"atom": "Al47", "bonds_angstrom": {"N38": 1.869, "N32": 1.875, "N62": 1.878, "O286": 1.92}, "bond_angles_degrees": [104.1, 109.1, 109.6, 110.8, 111.3, 111.6], "iao_charge": 1.12, "iao_charge_in_the_clean_stack": 1.07}, {"atom": "Al51", "bonds_angstrom": {"N66": 1.865, "N39": 1.878, "N42": 1.878, "O286": 1.928}, "bond_angles_degrees": [104.7, 108.3, 109.2, 110.4, 111.1, 113.0], "iao_charge": 1.13, "iao_charge_in_the_clean_stack": 1.08}, {"atom": "Ga52", "bonds_angstrom": {"N67": 1.9, "N40": 1.912, "N36": 1.916, "O286": 2.281}, "bond_angles_degrees": [102.1, 107.3, 107.4, 110.0, 111.7, 117.1], "iao_charge": 0.91, "iao_charge_in_the_clean_stack": 0.84}], "new_bonds_angstrom": {"N7–N35": 1.23, "Al20–O286": 1.92, "Ga21–N35": 1.88, "Al47–O286": 1.92, "Al51–O286": 1.93, "Ga52–O286": 2.28}, "broken_bonds_angstrom": {"N7–Ga21": 2.88, "N7–Al202": 3.11, "N35–Al47": 3.91, "N35–Al51": 4.41, "N35–Ga52": 2.92}, "largest_move_of_a_host_atom_angstrom": {"within 5 Å": 2.73, "beyond": 0.43}, "localised_orbitals": [{"eV": 0.11, "spin": "both", "filling": 1.0, "share_on_the_near_atoms": 0.72, "largest_shares": {"N35": 0.3, "N7": 0.29, "N2": 0.05}}, {"eV": 2.95, "spin": "both", "filling": 0.0, "share_on_the_near_atoms": 0.81, "largest_shares": {"N7": 0.39, "N35": 0.39}}], "included_correction_for_periodic_images_eV": 0.35, "near_atoms_angstrom": {"O243": [-1.14, -0.25, -1.01], "N35": [-0.06, 0.15, 1.57], "Al202": [0.52, 0.39, -1.52], "N7": [1.13, -0.17, 1.48], "O219": [1.93, -0.5, -1.13], "Al20": [0.12, -1.75, 1.8], "O198": [1.07, 2.1, -1.02], "Ga21": [-0.96, 1.88], "Al188": [-1.47, -2.12, -0.99], "Al223": [-2.44, 1.06, -0.77], "N2": [-1.53, -2.15, 1.01], "N3": [-2.57, 1.07, 1.12], "O265": [0.14, 0.76, -3.19], "O245": [-1.63, 2.52, -1.37], "H168": [1.53, -2.92, 0.34], "Ga25": [2.7, 0.85, 1.79], "Al280": [-0.22, 3.3, -0.67], "N8": [-0.32, 3.4, 1.21], "O286": [0.14, -1.7, 3.72], "N36": [-0.73, 1.57, 3.79], "Ga52": [0.67, 0.41, 4.38], "N40": [2.44, 0.78, 3.74], "N32": [-2.82, -0.79, 3.71], "Al47": [-1.63, -2.07, 4.39], "N39": [3.21, -2.27, 3.77], "Al51": [1.53, -2.85, 4.39], "N38": [-2.02, -3.77, 3.71], "N42": [1.08, -4.57, 3.77], "N67": [0.63, 0.25, 6.28], "N62": [-1.6, -2.07, 6.26], "N66": [1.51, -2.78, 6.25]}}, "change of HSE06's formation energy in a cell of twice the area, eV": 0.1, "higher_forms_without_the_electronic_search": {"HSE06": [{"eV_higher": 0.04, "net_spin_moment_mu_B": 0, "new_bonds_angstrom": {"N7–N35": 1.28, "Al20–O286": 2.0, "Ga21–N35": 2.03, "Ga25–N35": 2.22, "Al47–O286": 1.92, "Al51–O286": 1.93, "Ga52–O286": 2.18}, "broken_bonds_angstrom": {"N7–Ga21": 2.84, "N7–Ga25": 2.85, "N35–Al47": 4.24, "N35–Al51": 4.31, "N35–Ga52": 2.89}}], "r²SCAN": [{"eV_higher": 0.09, "net_spin_moment_mu_B": 0, "new_bonds_angstrom": {"N7–N35": 1.24, "Al20–O286": 1.93, "Ga21–N35": 1.88, "Al47–O286": 1.92, "Al51–O286": 1.93, "Ga52–O286": 2.27}, "broken_bonds_angstrom": {"N7–Ga21": 2.89, "N7–Al202": 3.07, "N35–Al47": 3.92, "N35–Al51": 4.42, "N35–Ga52": 2.92}}, {"eV_higher": 0.57, "net_spin_moment_mu_B": 0, "new_bonds_angstrom": {"N7–N35": 1.27, "Al20–O286": 1.86, "Ga25–N35": 1.98, "Al47–O286": 1.92, "Al51–O286": 1.93, "Ga52–O286": 2.24}, "broken_bonds_angstrom": {"N7–Al20": 2.69, "N7–Ga25": 2.69, "N35–Al47": 4.36, "N35–Al51": 4.12, "N35–Ga52": 2.88}}, {"eV_higher": 0.65, "net_spin_moment_mu_B": 0, "new_bonds_angstrom": {"N7–N35": 1.28, "Al20–O286": 1.85, "Ga21–N35": 1.97, "Al47–O286": 1.91, "Al51–O286": 1.92, "Ga52–O286": 2.27}, "broken_bonds_angstrom": {"N7–Al20": 2.72, "N7–Ga21": 2.55, "N35–Al47": 4.0, "N35–Al51": 4.3, "N35–Ga52": 2.79}}, {"net_spin_moment_mu_B": 2, "new_bonds_angstrom": {"N7–O286": 1.26, "Ga25–O286": 2.08, "Al202–O286": 2.27}, "broken_bonds_angstrom": {"N7–Ga25": 2.7, "N7–Al202": 3.09}}, {"eV_higher": 2.07, "net_spin_moment_mu_B": 0, "new_bonds_angstrom": {"N11–N40": 1.5, "Ga25–O286": 2.24, "N40–O286": 1.5, "Ga52–O286": 2.06, "Ga55–O286": 1.98}, "broken_bonds_angstrom": {"N11–Al251": 3.33, "Ga25–N40": 2.38, "N40–Ga52": 2.55, "N40–Ga55": 3.14}}, {"eV_higher": 2.11, "net_spin_moment_mu_B": 0, "new_bonds_angstrom": {"N7–O286": 1.26, "Ga25–O286": 1.99}, "broken_bonds_angstrom": {"N7–Ga25": 2.81, "N7–Al202": 3.07}}, {"eV_higher": 2.83, "net_spin_moment_mu_B": 0, "new_bonds_angstrom": {"Ga25–O286": 2.12, "N40–O286": 1.3, "Ga52–O286": 1.99}, "broken_bonds_angstrom": {"Ga25–N40": 2.87, "N40–Ga52": 2.71}}, {"eV_higher": 3.12, "net_spin_moment_mu_B": 0, "new_bonds_angstrom": {"N40–O286": 1.33, "Ga52–O286": 1.99, "Ga55–O286": 1.97}, "broken_bonds_angstrom": {"N7–Al202": 2.9, "N40–Ga52": 2.72, "N40–Ga55": 2.7}}, {"eV_higher": 3.31, "net_spin_moment_mu_B": 0, "new_bonds_angstrom": {"N39–O286": 1.36, "Ga55–O286": 1.95}, "broken_bonds_angstrom": {"Al24–N39": 2.63, "N39–Ga55": 2.74}}]}}, {"charge": "+1", "formation_energy_eV": {"HISS": -1.08}, "in_HSE06": {"net_spin_moment_mu_B": 1, "atoms": [{"atom": "O286", "bonds_angstrom": {"N7": 1.336, "Ga25": 2.025, "Al202": 2.042}, "bond_angles_degrees": [97.5, 123.4, 135.4], "iao_charge": -0.41}, {"atom": "N7", "bonds_angstrom": {"O286": 1.336, "Al20": 1.882, "Ga21": 1.926}, "bond_angles_degrees": [107.2, 116.7, 134.9], "iao_charge": -0.3, "iao_charge_in_the_clean_stack": -0.92}, {"atom": "Ga25", "bonds_angstrom": {"N11": 1.884, "N10": 1.913, "N40": 1.954, "O286": 2.025}, "bond_angles_degrees": [92.1, 99.8, 111.5, 113.8, 117.4, 120.0], "iao_charge": 0.9, "iao_charge_in_the_clean_stack": 0.83}, {"atom": "Al202", "bonds_angstrom": {"O219": 1.726, "O265": 1.822, "O198": 1.912, "O243": 1.912, "O286": 2.042}, "iao_charge": 1.29, "iao_charge_in_the_clean_stack": 1.25}], "new_bonds_angstrom": {"N7–O286": 1.34, "Ga25–O286": 2.03, "Al202–O286": 2.04}, "broken_bonds_angstrom": {"N7–Ga25": 2.57, "N7–Al202": 2.99}, "largest_move_of_a_host_atom_angstrom": {"within 5 Å": 0.62, "beyond": 0.17}, "hirshfeld_spins": {"N7": 0.59, "O286": 0.2}, "hyperfine_couplings_MHz": [{"atom": "N7", "isotope": "N-14", "isotropic": 31.6, "principal_values": [-6.2, -4.6, 105.6]}, {"atom": "O286", "isotope": "O-17", "isotropic": -16.5, "principal_values": [-88.5, 18.1, 20.9]}, {"atom": "Ga21", "isotope": "Ga-69", "isotropic": -81.7, "principal_values": [-86.3, -80.4, -78.3]}, {"atom": "Al20", "isotope": "Al-27", "isotropic": -26.0, "principal_values": [-27.1, -26.3, -24.4]}], "localised_orbitals": [{"eV": 2.35, "spin": "down", "filling": 0.0, "share_on_the_near_atoms": 0.86, "largest_shares": {"N7": 0.56, "O286": 0.17}}], "included_correction_for_periodic_images_eV": 0.12, "near_atoms_angstrom": {"O286": [1.08, 0.22, 0.55], "N7": [0.17, 0.09, 1.51], "O243": [-1.14, -0.27, -1.03], "Al202": [0.62, 0.38, -1.44], "Al20": [0.04, -1.74, 1.93], "Ga21": [-0.89, 1.65, 1.9], "O219": [2.13, -1.58], "Al223": [-2.4, 1.05, -0.77], "O198": [1.13, 2.2, -1.18], "Al188": [-1.46, -2.11, -0.97], "N2": [-1.56, -2.11, 1.03], "N3": [-2.54, 1.04, 1.12], "H168": [1.47, -2.81, 0.33], "O265": [0.08, 0.77, -3.13], "Ga25": [2.62, 0.83, 1.72], "O245": [-1.61, 2.53, -1.36], "Al280": [-0.2, 3.3, -0.68], "N10": [3.75, -0.58, 1.1], "N11": [2.85, 2.58, 1.05], "N40": [2.36, 0.75, 3.65]}}, "change of HSE06's formation energy in a cell of twice the area, eV": -0.01, "higher_forms_without_the_electronic_search": {"r²SCAN": [{"net_spin_moment_mu_B": 1, "new_bonds_angstrom": {"Al20–O286": 1.84, "N35–O286": 1.37, "Ga52–O286": 2.0}, "broken_bonds_angstrom": {"Al20–N35": 2.76, "N35–Ga52": 2.65}}, {"eV_higher": 0.48, "net_spin_moment_mu_B": 1, "new_bonds_angstrom": {"N35–O286": 1.38, "Al47–O286": 1.86, "Al51–O286": 1.86}, "broken_bonds_angstrom": {"N35–Al47": 2.65, "N35–Al51": 2.69}}, {"eV_higher": 0.82, "net_spin_moment_mu_B": 1, "new_bonds_angstrom": {"N40–O286": 1.36, "Ga52–O286": 1.95, "Ga55–O286": 1.94}, "broken_bonds_angstrom": {"N40–Ga52": 2.68, "N40–Ga55": 2.75}}, {"eV_higher": 0.9, "net_spin_moment_mu_B": 1, "new_bonds_angstrom": {"Al24–O286": 1.8, "N39–O286": 1.37, "Ga55–O286": 1.95}, "broken_bonds_angstrom": {"Al24–N39": 2.62, "N39–Ga55": 2.74}}]}}, {"charge": "0", "formation_energy_eV": {"HSE06": -0.12, "HISS": -0.42, "r²SCAN": -0.17}, "in_HSE06": {"net_spin_moment_mu_B": 0, "atoms": [{"atom": "O286", "bonds_angstrom": {"N7": 1.464, "Al202": 1.745}, "bond_angles_degrees": [122.3], "iao_charge": -0.57}, {"atom": "N7", "bonds_angstrom": {"O286": 1.464, "Al20": 1.9, "Ga21": 1.957, "Ga25": 1.999}, "bond_angles_degrees": [90.3, 95.1, 111.8, 116.0, 116.3, 124.7], "iao_charge": -0.54, "iao_charge_in_the_clean_stack": -0.92}, {"atom": "Al202", "bonds_angstrom": {"O219": 1.683, "O286": 1.745, "O265": 1.755, "O198": 1.841}, "bond_angles_degrees": [95.4, 101.2, 106.3, 109.8, 114.2, 127.3], "iao_charge": 1.31, "iao_charge_in_the_clean_stack": 1.25}, {"atom": "O243", "bonds_angstrom": {"Al223": 1.758, "Al188": 1.803, "Al173": 2.049}, "bond_angles_degrees": [109.1, 115.3, 135.5], "iao_charge": -0.89, "iao_charge_in_the_clean_stack": -0.87}], "new_bonds_angstrom": {"N7–O286": 1.46, "Al173–O243": 2.05, "Al202–O286": 1.74}, "broken_bonds_angstrom": {"N7–Al202": 2.81, "Al202–O243": 2.9}, "largest_move_of_a_host_atom_angstrom": {"within 5 Å": 0.8, "beyond": 0.1}, "included_correction_for_periodic_images_eV": -0.01, "near_atoms_angstrom": {"O286": [0.0, 0.0, 0.0], "N7": [0.56, 0.2, 1.34], "Al202": [0.85, 0.48, -1.45], "Al20": [0.12, -1.59, 1.8], "O243": [-1.89, -1.57], "Ga21": [-0.75, 1.57, 1.86], "O219": [2.29, -0.4, -1.45], "N2": [-1.54, -2.07, 1.01], "O198": [1.21, 2.25, -1.09], "Al223": [-2.45, 1.03, -0.8], "Al188": [-1.56, -2.14, -1.03], "N3": [-2.46, 1.03, 1.11], "Ga25": [2.43, 0.79, 1.72], "O265": [0.17, 0.76, -3.04], "H168": [1.52, -2.82, 0.31], "O245": [-1.59, 2.5, -1.38], "Al280": [-0.2, 3.28, -0.66], "Al173": [-1.62, -0.33, -3.6]}}, "change of HSE06's formation energy in a cell of twice the area, eV": -0.01, "higher_forms_without_the_electronic_search": {"r²SCAN": [{"eV_higher": 0.7, "net_spin_moment_mu_B": 0, "new_bonds_angstrom": {"Al20–O286": 1.75, "N35–O286": 1.47, "Al47–O286": 1.88}, "broken_bonds_angstrom": {"Al20–N35": 2.93}}, {"eV_higher": 0.8, "net_spin_moment_mu_B": 0, "new_bonds_angstrom": {"Al20–O286": 1.76, "N35–O286": 1.47, "Al51–O286": 1.9}, "broken_bonds_angstrom": {"Al20–N35": 2.96}}, {"eV_higher": 0.9, "net_spin_moment_mu_B": 0, "new_bonds_angstrom": {"N7–O286": 1.5, "Al20–O286": 1.84, "Ga25–O286": 1.82}, "broken_bonds_angstrom": {"N7–Ga25": 3.01}}, {"eV_higher": 1.0, "net_spin_moment_mu_B": 0, "new_bonds_angstrom": {"N35–O286": 1.48, "Al47–O286": 1.85, "Al51–O286": 1.73}, "broken_bonds_angstrom": {"N35–Al51": 2.92}}, {"eV_higher": 1.04, "net_spin_moment_mu_B": 0, "new_bonds_angstrom": {"N6–O286": 1.46, "Al24–O286": 1.75, "Al27–O286": 1.88}, "broken_bonds_angstrom": {"N6–Al24": 2.93}}, {"eV_higher": 1.09, "net_spin_moment_mu_B": 0, "new_bonds_angstrom": {"Al20–O286": 1.73, "N35–O286": 1.48, "Ga52–O286": 2.03}, "broken_bonds_angstrom": {"Al20–N35": 2.96}}, {"eV_higher": 1.28, "net_spin_moment_mu_B": 0, "new_bonds_angstrom": {"N35–O286": 1.47, "Al51–O286": 1.76}, "broken_bonds_angstrom": {"N35–Al51": 2.91}}, {"eV_higher": 1.34, "net_spin_moment_mu_B": 0, "new_bonds_angstrom": {"Al24–O286": 1.72, "N39–O286": 1.46, "Al51–O286": 1.82}, "broken_bonds_angstrom": {"Al24–N39": 2.86}}, {"eV_higher": 1.45, "net_spin_moment_mu_B": 0, "new_bonds_angstrom": {"N35–O286": 1.5, "Al51–O286": 1.86, "Ga52–O286": 1.84}, "broken_bonds_angstrom": {"N35–Ga52": 2.96}}, {"eV_higher": 1.5, "net_spin_moment_mu_B": 0, "new_bonds_angstrom": {"N40–O286": 1.46, "Ga52–O286": 1.96}, "broken_bonds_angstrom": {"Ga25–N40": 3.0}}, {"eV_higher": 1.8, "net_spin_moment_mu_B": 0, "new_bonds_angstrom": {"N40–O286": 1.47, "Ga55–O286": 1.8, "Ga56–O286": 2.06}, "broken_bonds_angstrom": {"N40–Ga55": 2.98}}, {"net_spin_moment_mu_B": 0, "new_bonds_angstrom": {"Al24–O286": 1.74, "N39–O286": 1.45, "Ga55–O286": 1.87}, "broken_bonds_angstrom": {"Al24–N39": 2.68, "N39–Ga55": 2.55}}, {"eV_higher": 1.9, "net_spin_moment_mu_B": 0, "new_bonds_angstrom": {"N40–O286": 1.48, "Ga52–O286": 2.07}, "broken_bonds_angstrom": {"N40–Ga55": 2.97}}]}}, {"charge": "−1", "formation_energy_eV": {"HSE06": 4.14, "HISS": 4.39, "r²SCAN": 3.25}, "in_HSE06": {"net_spin_moment_mu_B": 1, "atoms": [{"atom": "O286", "bonds_angstrom": {"Al24": 1.758, "Al27": 1.944, "Al20": 1.952, "Al51": 2.039}, "bond_angles_degrees": [96.7, 99.0, 99.9, 101.5, 125.7, 126.8], "iao_charge": -0.84}, {"atom": "N6", "bonds_angstrom": {"H168": 1.014, "Al27": 2.04, "Al20": 2.042}, "bond_angles_degrees": [93.9, 116.1, 121.3], "iao_charge": -0.69, "iao_charge_in_the_clean_stack": -0.98}, {"atom": "Al24", "bonds_angstrom": {"O286": 1.758, "N15": 1.862, "N39": 1.866, "N10": 1.873}, "bond_angles_degrees": [86.1, 110.1, 111.9, 112.5, 115.2, 119.1], "iao_charge": 1.15, "iao_charge_in_the_clean_stack": 1.09}], "new_bonds_angstrom": {"Al20–O286": 1.95, "Al24–O286": 1.76, "Al27–O286": 1.94, "Al51–O286": 2.04}, "broken_bonds_angstrom": {"N6–Al24": 3.33}, "largest_move_of_a_host_atom_angstrom": {"within 5 Å": 1.32, "beyond": 0.12}, "hirshfeld_spins": {"N6": 0.65, "O286": 0.13, "O249": 0.11}, "hyperfine_couplings_MHz": [{"atom": "O286", "isotope": "O-17", "isotropic": -89.8, "principal_values": [-139.7, -65.0, -64.7]}, {"atom": "O249", "isotope": "O-17", "isotropic": -78.6, "principal_values": [-117.0, -59.6, -59.3]}, {"atom": "N6", "isotope": "N-14", "isotropic": 32.6, "principal_values": [-7.9, -6.4, 112.2]}, {"atom": "H168", "isotope": "H-1", "isotropic": -51.8, "principal_values": [-99.8, -59.2, 3.6]}], "localised_orbitals": [{"eV": 0.85, "spin": "up", "filling": 1.0, "share_on_the_near_atoms": 0.77, "largest_shares": {"N6": 0.42, "O286": 0.2, "O249": 0.14}}], "included_correction_for_periodic_images_eV": 0.09, "near_atoms_angstrom": {"N7": [0.58, 0.18, 1.02], "Al202": [0.56, 0.34, -1.07], "O243": [-1.28, -0.31, -1.1], "Al20": [0.21, -1.64, 1.59], "Ga21": [-0.68, 1.47, 1.76], "O219": [2.06, -0.47, -1.31], "O198": [1.1, 2.19, -1.09], "Al223": [-2.44, 1.05, -0.76], "Al188": [-1.56, -2.13, -0.95], "N2": [-1.61, -2.08, 1.03], "N3": [-2.48, 1.04, 1.13], "Ga25": [2.33, 0.75, 1.7], "O265": [0.12, 0.69, -2.98], "N6": [0.77, -3.11, 0.29], "H168": [1.5, -2.87, -0.37], "O245": [-1.64, 2.53, -1.34], "Al280": [-0.23, 3.33, -0.65], "O286": [1.76, -2.7, 2.12], "N10": [3.73, -0.55, 1.18], "Al24": [3.44, -2.18, 2.05], "Al27": [1.07, -4.49, 1.76], "Al51": [1.53, -2.76, 4.15], "N39": [3.4, -2.22, 3.91], "N15": [4.56, -3.49, 1.35]}}, "change of HSE06's formation energy in a cell of twice the area, eV": 0.01, "higher_forms_without_the_electronic_search": {"HSE06": [{"eV_higher": 0.1, "net_spin_moment_mu_B": 1, "new_bonds_angstrom": {"Al20–O286": 1.75, "Al24–O286": 1.94, "Ga25–O286": 1.8, "Al173–O243": 2.16}, "broken_bonds_angstrom": {"N7–Ga25": 3.08, "Al202–O243": 2.5}}], "r²SCAN": [{"eV_higher": 0.1, "net_spin_moment_mu_B": 1, "new_bonds_angstrom": {"Al20–O286": 1.76, "Al24–O286": 1.94, "Ga25–O286": 1.8, "Al173–O243": 2.17}, "broken_bonds_angstrom": {"N7–Ga25": 3.07, "Al202–O243": 2.48}}]}}, {"charge": "−2", "formation_energy_eV": {"HSE06": 6.7, "HISS": 7.44, "r²SCAN": 5.3}, "in_HSE06": {"net_spin_moment_mu_B": 0, "atoms": [{"atom": "O286", "bonds_angstrom": {"Al20": 1.738, "Al24": 1.866, "Al51": 1.919}, "bond_angles_degrees": [96.4, 103.4, 129.9], "iao_charge": -0.91}, {"atom": "Al20", "bonds_angstrom": {"O286": 1.738, "N7": 1.912, "N6": 1.925, "N2": 1.941}, "bond_angles_degrees": [79.0, 96.1, 107.6, 110.3, 128.8, 136.4], "iao_charge": 1.13, "iao_charge_in_the_clean_stack": 1.07}, {"atom": "N35", "bonds_angstrom": {"Al47": 1.775, "Al51": 1.868, "Ga52": 1.874, "Ga80": 2.079}, "bond_angles_degrees": [94.1, 94.4, 96.4, 106.0, 125.4, 126.3], "iao_charge": -1.05, "iao_charge_in_the_clean_stack": -1.01}], "new_bonds_angstrom": {"Al20–O286": 1.74, "Al24–O286": 1.87, "N35–Ga80": 2.08, "Al51–O286": 1.92}, "broken_bonds_angstrom": {"Al20–N35": 3.28}, "largest_move_of_a_host_atom_angstrom": {"within 5 Å": 0.88, "beyond": 0.24}, "localised_orbitals": [{"eV": 1.62, "spin": "both", "filling": 1.0, "share_on_the_near_atoms": 0.62, "largest_shares": {"N35": 0.46, "O286": 0.11, "N62": 0.1}}], "included_correction_for_periodic_images_eV": 0.34, "near_atoms_angstrom": {"N7": [0.55, 0.3, 0.84], "Al202": [0.56, 0.42, -1.14], "O243": [-1.33, -0.31, -1.18], "Al20": [0.38, -1.55, 1.28], "Ga21": [-0.68, 1.5, 1.74], "O219": [2.06, -0.42, -1.38], "N2": [-1.47, -2.06, 0.98], "Al223": [-2.45, 1.05, -0.76], "O198": [1.13, 2.25, -1.18], "Al188": [-1.53, -2.13, -1.01], "N3": [-2.49, 1.03, 1.12], "Ga25": [2.31, 0.72, 1.71], "O265": [0.1, 0.73, -3.0], "O245": [-1.62, 2.53, -1.35], "O286": [1.48, -1.53, 2.63], "Al280": [-0.22, 3.33, -0.66], "N6": [1.56, -3.01, 0.83], "H168": [1.71, -3.28, -0.13], "Al24": [3.06, -2.2, 1.92], "Ga52": [0.63, 0.27, 4.38], "N35": [0.01, -1.5, 4.54], "Al51": [1.49, -2.59, 4.23], "Al47": [-1.68, -2.02, 4.5], "Ga80": [0.13, -1.52, 6.61]}}, "change of HSE06's formation energy in a cell of twice the area, eV": 0.12, "higher_forms_without_the_electronic_search": {"r²SCAN": [{"eV_higher": 0.15, "net_spin_moment_mu_B": 0, "new_bonds_angstrom": {"N6–Al222": 1.95, "Al20–O286": 1.78, "Al24–O286": 1.7, "Al51–O286": 1.93}, "broken_bonds_angstrom": {"N6–Al24": 3.5, "Al173–O263": 2.5}}]}}], "to_add_to_HSE06's_formation_energies_eV": {"with O from amorphous Al₂O₃ that is in equilibrium with the element Al": 5.0}, "agreement_of_the_functionals": {"formation_energies_of_one_sign": "4 of 5"}, "run_times": ["r²SCAN relaxation in our DFT code (285 atoms): 55 s on 16 vCPUs (AMD EPYC).", "search of the defect's forms with the learned potential PET-MAD, 2 runs (286 atoms): 443 to 1,005 s each on 16 vCPUs (AMD EPYC).", "r²SCAN single point with a search for lower states in our DFT code (285 atoms): 111 s on 16 vCPUs (AMD EPYC).", "r²SCAN rough single points on the proposed forms in our DFT code, 8 runs (286 atoms): 121 to 273 s each on 16 vCPUs (AMD EPYC 9755, Intel Xeon 6975P-C).", "r²SCAN relaxation in our DFT code, 50 runs (285 to 286 atoms): 11 to 38 s each on one H100.", "relaxations with a learned potential, and not DFT, 10 runs (286 atoms): 13 to 20 s each on one shared H100.", "r²SCAN single point with a search for lower states in our DFT code, 7 runs (286 atoms): 13 to 33 s each on one H100.", "HSE06 relaxation in our DFT code (285 atoms): 322 s on 16 vCPUs (AMD EPYC).", "HSE06 single point with a search for lower states in our DFT code (285 atoms): 36 s on one H200.", "HSE06 relaxation in our DFT code, 13 runs (286 to 571 atoms): 15 to 88 s each on one H100.", "HSE06 single point with a search for lower states in our DFT code, 10 runs (286 atoms): 38 to 87 s each on one H100.", "HISS single point with a search for lower states in our DFT code, 5 runs (286 atoms): 53 to 75 s each on one H100.", "HISS single point with a search for lower states in our DFT code (285 atoms): 59 s on one H200.", "TASK single point with a search for lower states in our DFT code, 5 runs (286 atoms): 13 to 18 s each on one H100.", "TASK single point with a search for lower states in our DFT code (285 atoms): 141 s on 16 vCPUs (AMD EPYC).", "HSE06 relaxation in our DFT code (570 atoms): 31 s on one H200."]}